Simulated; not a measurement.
{"material": "amorphous Ti₅₇Si₂₉Ta₁₄ oxide", "family": "optical oxide films and glasses", "design": {"base": "Ti", "second": "Ta", "second_percent": 14, "third": "Si", "third_percent": 29, "fourth": null, "fourth_percent": 0}, "nominal_atomic_percent": {"O": 67.43, "Si": 9.45, "Ta": 4.56, "Ti": 18.57}, "method": "The learned potential PET-MAD-S 1.6 cooled 6 melts of about 100 atoms (starting temperature 3500 to 4200 K) at 78 to 91 K/ps, with its pressure corrected to DFT's, to 45% of their starting temperature, and then to 300 K in a few ps. r²SCAN+rVV10 then relaxed each glass's atoms and volume at 0 K. Springs kept the hot anions from pairing. So fast a quench leaves more disorder than a real glass has, and the composition may really crystallise or unmix. VASP then calculated the cells in r²SCAN+rVV10 at one k-point, without spin. A cell counts as relaxed if no force is over 0.15 eV/Å. A learned potential proposes how the ions follow a strain or a field, and directions in which it slides are pinned. That can leave one cell's modulus a fifth too high. The moduli are Voigt's averages, an upper bound. Neighbours are counted within 1.32 times the cation's usual distance to its three nearest anions, and their means are over the cations. The mean bond length averages each kind of bond's median. The formation energy is from the elements' crystals and molecules, whose runs had their own cutoff and k-meshes, with no correction. The electrons' responses are plain r²SCAN's. The spectrum is of independent electrons on a finer mesh, with the empty bands raised by HSE06's shift. Tauc's line is fitted where α is 30,000 to 200,000 per cm, and no gap is given where it ends well below the cells' lowest transitions. The index is at 633 nm, from ε∞ in a finite field, with that spectrum's dispersion.", "check_against_measurements": {"summary": "Against measurements on dense films and bulk glasses of oxides and oxynitrides, this method's mean error, and its root-mean-square error in a change, were: density 1% low and 5% (45 cases); Young's modulus 18% low and 21% (29 cases); index 1% high and 3% (34 cases); dielectric constant κ 3% low and 37% (76 cases); Tauc gap 13% low and 23% (31 cases, and 1 with no value). Over amorphous materials of all sorts, they were 1% high and 2% for 50 bond lengths, and 1% high and 13% for 53 coordination numbers. No formation energy or thermal conductivity was compared.", "properties": {"density": {"bar": "met", "least_change_taken_as_resolved": "12%"}, "Young's modulus": {"bar": "missed, with an error in a change of 21% (23% among films), against a bar of 11% and 64% for predicting no change", "least_change_taken_as_resolved": "26%"}, "refractive index": {"bar": "missed, with an error in a change of 4.1% among films, against a bar of 3.5% and 19% for predicting no change", "least_change_taken_as_resolved": "7%"}, "dielectric constant κ": {"bar": "missed, with an error in a change of 37% (45% among films), against a bar of 15% and 90% for predicting no change", "least_change_taken_as_resolved": "57%"}, "Tauc gap": {"bar": "missed, with an error in a change of 23%, against a bar of 9% and 39% for predicting no change", "least_change_taken_as_resolved": "26%"}, "mean bond length": {"bar": "missed, with an error in a change of 2.7% among films, against a bar of 2% and 22% for predicting no change", "least_change_taken_as_resolved": "4%"}, "mean coordination number": {"bar": "missed, with an error in a change of 13% (15% among films), against a bar of 10% and 69% for predicting no change", "least_change_taken_as_resolved": "17%"}}}, "density_g_per_cm3": {"mean": 3.944, "standard_error": 0.113, "cells": 6}, "youngs_modulus_gpa": {"mean": 83.948, "standard_error": 4.368, "cells": 6}, "refractive_index": {"mean": 2.023, "standard_error": 0.008, "cells": 4}, "static_dielectric_constant": {"mean": 14.981, "standard_error": 0.373, "cells": 4}, "tauc_gap_ev": {"mean": 4.333, "standard_error": 0.034, "cells": 4}, "mean_coordination": {"mean": 4.893, "standard_error": 0.047, "cells": 6}, "mean_bond_length_angstrom": {"mean": 1.84, "standard_error": 0.008, "cells": 6}, "formation_energy_ev_per_atom": {"mean": -3.13, "standard_error": 0.003, "cells": 6}, "reuss_lower_bound_on_youngs_modulus_gpa": 73.853, "neighbours": {"O": {"Si": {"number": 0.562, "median_distance_angstrom": 1.625}, "Ta": {"number": 0.392, "median_distance_angstrom": 1.957}, "Ti": {"number": 1.409, "median_distance_angstrom": 1.894}}, "Si": {"O": {"number": 4.0, "median_distance_angstrom": 1.625}}, "Ta": {"O": {"number": 5.679, "median_distance_angstrom": 1.957}}, "Ti": {"O": {"number": 5.153, "median_distance_angstrom": 1.894}}}, "spectrum": {"note": "Near and below the gap it includes the defect states that so fast a quench leaves.", "photon_energy_ev": [3.3, 3.8, 4.3, 4.8, 5.3, 5.8, 6.3, 6.8, 7.3], "epsilon_2": [0.0, 0.0, 0.031, 0.605, 2.503, 4.345, 4.507, 4.122, 4.01]}, "notes_on_the_results": {"remarks": ["HSE06's highest filled and lowest empty levels at Γ, which may be a defect's, lie 4.10, 4.16, 4.34, 4.37 eV apart in the cells. It puts the six levels on each side of the gap 1.22 eV further apart, on average, than r²SCAN does.", "Tauc's line is fitted to the cells' mean r²SCAN spectrum of independent electrons, raised by that much, where α is 30,000 to 200,000 cm⁻¹. α first reaches 10,000 cm⁻¹ at 4.50 eV and 100,000 cm⁻¹ at 4.95 eV.", "The cells' own indices are 2.046, 2.020, 2.018, 2.007, and those cells' mean density is 3.884 g/cm³."]}, "run_times": ["melt and quench on the learned potential PET-MAD-S 1.6 (with VASP's single points, to correct its pressure), 6 runs (98 to 102 atoms): 7,231 to 10,977 s each on 4 vCPUs (AMD EPYC).", "r²SCAN+rVV10 relaxation in VASP, 6 runs (98 to 102 atoms): 1,141 to 6,674 s each on 16 vCPUs (AMD EPYC, Intel Xeon).", "r²SCAN response to a field in VASP, 4 runs (98 to 102 atoms): 1,322 to 2,347 s each on 16 vCPUs (AMD EPYC, Intel Xeon).", "r²SCAN response to a field in VASP (again, by damped steps, as the Born charges had missed their sum rule), 2 runs (101 to 102 atoms): 1,986 to 3,739 s each on 16 vCPUs (AMD EPYC, Intel Xeon).", "r²SCAN+rVV10 force constants in VASP, 4 runs (98 to 102 atoms): 564 to 1,155 s each on 16 vCPUs (AMD EPYC, Intel Xeon).", "r²SCAN+rVV10 elastic constants in VASP, 6 runs (98 to 102 atoms): 942 to 2,955 s each on 16 vCPUs (AMD EPYC, Intel Xeon).", "HSE06 levels in VASP, 4 runs (98 to 102 atoms): 183 to 459 s each on 16 vCPUs (AMD EPYC, Intel Xeon).", "r²SCAN optical spectrum in VASP, 4 runs (98 to 102 atoms): 849 to 1,204 s each on 16 vCPUs (AMD EPYC)."]}